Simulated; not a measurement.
{"material": "YRh on Ge(110)", "family": "metallic compounds on silicon and germanium", "design": {"semiconductor": "Ge", "face": "(110)", "contact": "YRh"}, "name": "YRh on Ge(110)", "semiconductor": "Ge", "semiconductor_face": "(110)", "contact": "YRh", "contact_structure": "relaxed from COD 2310893", "contact_space_group": "Pm-3m", "spin": "none, so any magnetic order is left out", "terminating_element": null, "segregated_element": null, "method": "Periodic cells of alternating semiconductor and contact, each with two interfaces and its own orientation of the contact, which takes the strain. The learned potential PET-MAD chose each cell's endings and arrangement. Our DFT code then relaxed all but the semiconductor's middle in r²SCAN (PAW, 480 eV). A barrier joins r²SCAN's Fermi level to the bulk's HSE06 band edges through the electrostatic potential in that middle, with spin–orbit coupling in the valence edge. It and the interface energy are means of the cell's two interfaces. The interface energy is against the bulk semiconductor and the strained contact, whose strain energy is the learned potential's, at the chemical potentials given, which are in the middle of any range that is left free, and against the pure element for any added atoms. That with no reservoir has each cell at the potentials that favour it least, of those that the two crystals allow. A relaxation has settled once its forces are under 0.12 eV/Å and the next step promises under 0.03 eV, or once they are under 0.35 eV/Å and two steps have gained under 0.03 eV.", "check_against_measurements": {"summary": "This method failed its comparison with measurements on such contacts. Against published barriers of 12 compound contacts on Si and Ge, half of them sputtered nitrides and most with one reading, it was 0.30 eV off (root mean square). The difference between two contacts was 0.36 eV off, which is worse than the 0.26 eV of predicting none, and had the right sign in only 7 of 18 pairs that differ by 0.2 eV or more. Three of the nitrides, including the worst miss, had an amorphous layer at the interface, which the calculation lacks, but it fails without them too. SiGe and interface energies are unchecked. So these values are this method's, and aren't known to be a real contact's.", "properties": {}}, "known_limit": "In the comparison with measurements, six of the seven contacts on Ge whose electron barriers were calculated under 0.35 eV measure 0.49 to 0.60 eV. So a low calculated electron barrier on Ge, or a high one for holes, is probably not a real contact's.", "notes": ["every interface is clean and at 0 K; the search lets the outer 3 to 4 Å of each crystal mix, which for a reactive metal can take up most or all of the contact, as that may be only 11 Å thick", "the search is short and can miss the lowest arrangement, and the barriers have no image lowering or band bending", "the k-mesh is shifted to leave out the zone's centre, so states at a band's very edge aren't sampled; a negative barrier means that the Fermi level lies in the band, and its size is rough", "VASP supplied the band edges' small steps from the k-mesh to the true extrema, and the spin–orbit shift"], "caution": "Some of these results are doubtful; see the notes after them.", "electron_barrier_eV": 0.7, "hole_barrier_eV": -0.04, "hse06_band_gap_eV": 0.65, "interface_energy_J_per_m2": -0.45, "interface_energy_with_no_reservoir_J_per_m2": 0.65, "values_are": "means over the cells", "cells_without_a_result": 0, "barrier_standard_error_eV": 0.21, "barrier_standard_error_is": "from the difference between a cell's two interfaces", "chemical_potentials_against_the_elements_eV": {"Ge": 0.0, "Y": -0.89, "Rh": -0.89}, "cells": [{"contact_face": "(110)", "contact_strains_percent": [-4.1, -4.1], "area_angstrom2": 45.6, "formula": "Ge52Rh14Y21", "electron_barrier_eV": 0.7, "hole_barrier_eV": -0.04, "interface_energy_J_per_m2": -0.45, "rough_electron_barriers_at_the_semiconductors_upper_and_lower_faces_from_the_field_in_its_middle_eV": [0.49, 0.91], "depth_of_the_deepest_atom_whose_bonding_differs_from_the_bulks_angstrom": 6.0, "k_mesh": [6, 4, 1], "largest_force_eV_per_angstrom": 0.101, "relaxation_settled": true, "thickest_mixed_layer_angstrom": 6.2, "contact_atoms": 35, "contact_atoms_over_3.6_angstrom_from_the_semiconductors": 12, "structure_from_the_learned_potential": {"lattice_angstrom": [[0.0, 5.676, 0.0], [-8.027, 0.0, 0.0], [3.267, 0.205, 41.391]], "species": ["Rh", "Y", "Y", "Rh", "Y", "Rh", "Ge", "Ge", "Y", "Rh", "Y", "Ge", "Rh", "Ge", "Ge", "Y", "Ge", "Y", "Ge", "Ge", "Ge", "Y", "Ge", "Ge", "Ge", "Ge", "Ge", "Ge", "Ge", "Ge", "Ge", "Ge", "Ge", "Ge", "Ge", "Ge", "Ge", "Ge", "Ge", "Ge", "Ge", "Ge", "Ge", "Ge", "Ge", "Ge", "Ge", "Ge", "Ge", "Ge", "Ge", "Ge", "Ge", "Ge", "Ge", "Ge", "Ge", "Y", "Ge", "Ge", "Ge", "Ge", "Y", "Y", "Y", "Ge", "Ge", "Ge", "Ge", "Rh", "Y", "Rh", "Rh", "Y", "Y", "Y", "Y", "Y", "Rh", "Rh", "Rh", "Y", "Y", "Y", "Rh", "Rh", "Rh"], "cartesian_positions_angstrom": [[-1.125, 0.799, -17.391], [-3.81, 1.743, -17.376], [-6.413, 5.519, -17.38], [-3.774, 4.547, -17.282], [-1.099, 3.637, -17.074], [-6.442, 2.652, -17.107], [-2.528, 5.704, -15.377], [-7.003, 4.135, -14.958], [0.192, 1.304, -14.688], [-4.947, 0.433, -14.686], [-4.276, 3.314, -14.418], [-1.328, 3.944, -13.782], [-2.357, 1.514, -13.377], [-5.803, 1.608, -12.44], [-3.91, 5.64, -12.225], [-6.898, 4.367, -12.038], [-0.265, 1.566, -11.684], [-2.807, 3.106, -11.018], [-3.211, 6.186, -9.629], [-0.912, -0.312, -10.078], [-5.872, 4.252, -9.358], [-6.36, 1.44, -9.149], [-1.966, 2.651, -8.159], [0.043, 4.235, -8.019], [-3.836, 4.358, -8.042], [-6.02, 1.419, -6.02], [-2.007, 1.419, -6.02], [-4.013, 0.0, -6.02], [0.0, 0.0, -6.02], [-4.013, 4.257, -4.013], [0.0, 4.257, -4.013], [-2.007, 2.838, -4.013], [-6.02, 2.838, -4.013], [-2.007, 1.419, -2.007], [-6.02, 1.419, -2.007], [0.0, 0.0, -2.007], [-4.013, 0.0, -2.007], [0.0, 4.257, 0.0], [-4.013, 4.257, 0.0], [-6.02, 2.838, 0.0], [-2.007, 2.838, 0.0], [-6.02, 1.419, 2.007], [-2.007, 1.419, 2.007], [-4.013, 0.0, 2.007], [0.0, 0.0, 2.007], [-4.013, 4.257, 4.013], [0.0, 4.257, 4.013], [-2.007, 2.838, 4.013], [-6.02, 2.838, 4.013], [-2.007, 1.419, 6.02], [-6.02, 1.419, 6.02], [0.0, 0.0, 6.02], [-4.013, 0.0, 6.02], [-7.906, 4.336, 8.043], [-1.952, 2.848, 8.039], [-4.065, 4.28, 8.104], [-6.029, 2.827, 8.085], [-1.914, -0.11, 9.469], [-1.957, 2.612, 10.614], [-6.166, 2.44, 10.582], [-4.039, 4.043, 11.096], [0.062, 4.134, 11.273], [-4.047, 1.178, 12.09], [-0.197, 1.165, 12.655], [-5.363, 4.064, 13.846], [-0.382, 3.941, 14.008], [-2.518, 2.472, 14.185], [-5.909, 1.236, 14.206], [-2.644, -0.16, 14.424], [-7.104, 2.925, 16.048], [-7.262, 0.085, 16.435], [-4.493, 4.836, 16.558], [-1.886, 0.978, 16.604], [-4.463, 1.983, 16.541], [-1.77, 3.796, 16.673], [-3.214, 0.074, 19.094], [-0.47, 1.953, 19.088], [-5.898, 3.855, 18.954], [-3.182, 2.902, 19.08], [-0.526, 4.829, 19.091], [-5.871, 1.013, 19.01], [-1.865, 3.85, 21.562], [-7.174, 0.035, 21.564], [-4.544, 2.013, 21.586], [-1.845, 1.029, 21.568], [-7.212, 2.916, 21.608], [-4.54, 4.807, 21.603]]}, "structure_relaxed_in_r2scan": {"lattice_angstrom": [[0.0, 5.676, 0.0], [-8.027, 0.0, 0.0], [3.263, 0.156, 41.588]], "species": ["Rh", "Y", "Y", "Rh", "Y", "Rh", "Ge", "Ge", "Y", "Rh", "Y", "Ge", "Rh", "Ge", "Ge", "Y", "Ge", "Y", "Ge", "Ge", "Ge", "Y", "Ge", "Ge", "Ge", "Ge", "Ge", "Ge", "Ge", "Ge", "Ge", "Ge", "Ge", "Ge", "Ge", "Ge", "Ge", "Ge", "Ge", "Ge", "Ge", "Ge", "Ge", "Ge", "Ge", "Ge", "Ge", "Ge", "Ge", "Ge", "Ge", "Ge", "Ge", "Ge", "Ge", "Ge", "Ge", "Y", "Ge", "Ge", "Ge", "Ge", "Y", "Y", "Y", "Ge", "Ge", "Ge", "Ge", "Rh", "Y", "Rh", "Rh", "Y", "Y", "Y", "Y", "Y", "Rh", "Rh", "Rh", "Y", "Y", "Y", "Rh", "Rh", "Rh"], "cartesian_positions_angstrom": [[-1.169, 0.833, -17.403], [-3.832, 1.785, -17.41], [-6.454, 5.588, -17.426], [-3.796, 4.584, -17.332], [-1.107, 3.662, -17.106], [-6.451, 2.715, -17.196], [-2.526, 5.722, -15.411], [-6.978, 4.152, -15.009], [0.217, 1.34, -14.703], [-4.881, 0.472, -14.595], [-4.28, 3.389, -14.446], [-1.295, 3.989, -13.886], [-2.337, 1.574, -13.389], [-5.783, 1.628, -12.435], [-3.884, 5.705, -12.182], [-6.886, 4.364, -12.041], [-0.27, 1.568, -11.689], [-2.853, 3.063, -11.026], [-3.089, 6.313, -9.488], [-0.951, -0.38, -10.198], [-5.832, 4.202, -9.362], [-6.342, 1.395, -9.203], [-1.966, 2.684, -8.113], [0.051, 4.274, -8.074], [-3.79, 4.413, -8.047], [-6.02, 1.419, -6.02], [-2.007, 1.419, -6.02], [-4.013, 0.0, -6.02], [0.0, 0.0, -6.02], [-4.013, 4.257, -4.013], [0.0, 4.257, -4.013], [-2.007, 2.838, -4.013], [-6.02, 2.838, -4.013], [-2.007, 1.419, -2.007], [-6.02, 1.419, -2.007], [0.0, 0.0, -2.007], [-4.013, 0.0, -2.007], [0.0, 4.257, 0.0], [-4.013, 4.257, 0.0], [-6.02, 2.838, 0.0], [-2.007, 2.838, 0.0], [-6.02, 1.419, 2.007], [-2.007, 1.419, 2.007], [-4.013, 0.0, 2.007], [0.0, 0.0, 2.007], [-4.013, 4.257, 4.013], [0.0, 4.257, 4.013], [-2.007, 2.838, 4.013], [-6.02, 2.838, 4.013], [-2.007, 1.419, 6.02], [-6.02, 1.419, 6.02], [0.0, 0.0, 6.02], [-4.013, 0.0, 6.02], [-7.9, 4.342, 8.035], [-1.938, 2.886, 8.011], [-4.06, 4.279, 8.056], [-6.018, 2.829, 8.072], [-1.943, -0.042, 9.348], [-1.944, 2.66, 10.615], [-6.131, 2.534, 10.606], [-3.977, 4.063, 11.123], [0.033, 4.201, 11.238], [-4.054, 1.171, 12.083], [-0.156, 1.241, 12.629], [-5.204, 4.094, 13.954], [-0.394, 4.031, 13.933], [-2.499, 2.48, 14.202], [-5.869, 1.241, 14.223], [-2.517, -0.152, 14.361], [-7.074, 2.961, 15.729], [-7.283, 0.131, 16.474], [-4.53, 4.734, 16.705], [-1.954, 0.904, 16.603], [-4.482, 1.917, 16.622], [-1.713, 3.74, 16.719], [-3.229, 0.015, 19.164], [-0.503, 1.884, 19.223], [-5.949, 3.823, 19.027], [-3.201, 2.859, 19.161], [-0.557, 4.763, 19.198], [-5.881, 0.974, 19.159], [-1.901, 3.836, 21.689], [-7.204, -0.018, 21.723], [-4.585, 2.01, 21.685], [-1.879, 1.011, 21.696], [-7.251, 2.859, 21.74], [-4.568, 4.813, 21.727]]}}], "notes_on_the_results": {"notes": ["at hole barriers under 0.02 eV the Fermi level is inside r²SCAN's own valence band, whose holes may hold the barrier up", "in its cell the two crystals have mixed, so the interface isn't abrupt: the barrier there is that of the mixed layer found, and not of the contact's own crystal and face, and the interface energy includes the heat of that reaction, as far as this thin cell and short search let it go", "the search could add or remove atoms at the chemical potentials given, as if from a reservoir, and the interface energy includes what that gained; had the two crystals been their only source, with pure elements left over, the same cells would give 0.65 J/m², or less if those elements reacted in turn"]}, "run_times": ["structure search with the learned potential PET-MAD, 4 runs (87 to 177 atoms): 310 to 620 s each on 16 vCPUs (AMD EPYC, Intel Xeon).", "r²SCAN relaxation in our DFT code (87 atoms): 170 s on 16 vCPUs (Intel Xeon).", "r²SCAN single point in our DFT code (87 atoms): 489 s on 16 vCPUs (Intel Xeon)."]}